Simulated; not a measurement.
{"formula": "Y", "space_group": "P6_3/mmc", "property": "the elastic constants, and the bulk, shear and Young's moduli, in a hybrid", "method": {"name": "small strains in a hybrid, starting from the crystal as relaxed in B3LYP", "program": "dft", "run_in": "B3LYP", "in_general": "The crystal is strained slightly along each independent direction, in the hybrid that relaxed it and its own magnetic order. Each cell's atoms are relaxed on a coarse k-mesh, and r²SCAN's change of stress on a fine one corrects for that, except in a magnetic or correlated insulator, or where a strain nearly closes r²SCAN's gap. The moduli are Hill's means at 0 K. The DFT code relaxes the crystal and each strained cell's atoms, and gives the stresses. Our own scripts combine them and fit the constants."}, "caution": "Some of these results are doubtful; see the notes after them.", "values": {"bulk_modulus_in_GPa": 40, "shear_modulus_in_GPa": 26, "Young's_modulus_in_GPa": 64}, "structure": {"cell": {"a": 3.671, "c": 5.857}, "sites": [["Y", "2c", "1/3", "2/3", 0.25]], "relaxed_in": "B3LYP", "starting_structure": "a measured one from the Crystallography Open Database"}, "notes_on_the_results": {"notes": ["The DFT code strained the relaxed crystal in B3LYP. Its largest moment is 0.28 μB. Its stresses are corrected for a coarse k-mesh by runs of r²SCAN. r²SCAN has next to no gap there, so that correction is rough. With unscreened exchange a metal's shear constants may be further off.", "Elastic constants in GPa (atoms relaxed under strains of about 2%, x along a and y in the plane of a and b, averaged over magnetic domains): C₁₁ = 82.6, C₁₂ = 28.6, C₁₃ = 18.0, C₃₃ = 67.3, C₄₄ = 24.1.", "A polycrystal, by Hill's mean: bulk modulus 39.8 GPa, shear modulus 26.1 GPa, Young's modulus 64.2 GPa, Poisson's ratio 0.23.", "The constants are rough, as the moments change abruptly under strain.", "With 432 k-points on the coarse mesh in place of 225, the bulk and shear moduli are 39.7 and 25.5 GPa, and single strains' stiffnesses move by up to 4%.", "Held at the hybrid's lattice and not its own, and with its atoms relaxed, r²SCAN gives a bulk modulus of 38.2 GPa and a shear modulus of 26.4 GPa."], "on_the_method": {"caveats": ["The DFT code strained the relaxed crystal in B3LYP. Its largest moment is 0.28 μB. Its stresses are corrected for a coarse k-mesh by runs of r²SCAN.", "r²SCAN has next to no gap there, so that correction is rough. With unscreened exchange a metal's shear constants may be further off.", "The constants are rough, as the moments change abruptly under strain.", "With 432 k-points on the coarse mesh in place of 225, the bulk and shear moduli are 39.7 and 25.5 GPa, and single strains' stiffnesses move by up to 4%."]}}, "run_times": {"this_calculation": ["r²SCAN relaxation in a fixed cell for the elastic constants, 5 runs (4 atoms, 2,800 k-points, spin-polarised): from 55 s (3 steps) to 3.8 min (4 steps) on 16 vCPUs (Intel Xeon), summing to 14 min.", "B3LYP relaxation in a fixed cell for the elastic constants, 5 runs (4 atoms, 225 k-points, spin-polarised): from 3.9 min (3 steps) to 15 min (4 steps) on 16 vCPUs, summing to 61 min.", "r²SCAN single point for the elastic constants, 18 runs (4 atoms, spin-polarised): from 10 s (225 k-points) to 41 s (432 k-points) on 4 vCPUs, summing to 8.7 min.", "r²SCAN single point for the elastic constants, 5 runs (4 atoms, 2,800 k-points, spin-polarised): 52 s to 2.9 min each on 16 vCPUs, summing to 8.0 min.", "B3LYP single point for the elastic constants, 4 runs (4 atoms, 432 k-points, spin-polarised): 14 to 19 min each on 16 vCPUs (AMD EPYC), summing to 68 min.", "Together these used 41 vCPU-hours."]}}